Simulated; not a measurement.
{"material": "amorphous Sc₀.₉Si₀.₁O₁.₅₅ on 3C-SiC", "family": "amorphous insulators on silicon, germanium and other cubic channels", "design": {"channel": "3C-SiC", "host": "Sc", "guest": "Si", "share": 0.1, "nitrogen": 0}, "what": "one cell of amorphous Sc₀.₉Si₀.₁O₁.₅₅", "formula": "Sc38O65Si4", "method": "Quenched from the melt with the learned potential PET-MAD, which also gave the vibrations, and relaxed with its cell in r²SCAN (our DFT code). The gap with vibrations is from one snapshot, so its difference from the gap at rest is noisy. A gap is at Γ. It passes over one filled level for every 20 anions, and up to as many empty ones that are spread over fewer than ten atoms. Our DFT code is version 0.2.0, and VASP is version 6.6.1, in our patched build r10. PET-MAD gives forces in two ways, as the gradient of its energy and by a quicker direct prediction, which needn't agree with it. This cell was quenched with the gradient, and the glasses in the method's own check against measurements with the direct forces. The optical permittivity is from r²SCAN in VASP.", "check_against_measurements": {"summary": "This method failed its check, against internal photoemission from one group on 12 channels and photoemission from seven groups on silicon. Between channels, a change in the insulator's conduction edge over the channel's valence edge was 0.68 eV off (root mean square), where 0.5 was allowed and predicting no change gives 0.70. A change of insulator was 0.69 eV off for electrons, against 0.64, and 0.87 for holes, against 0.92. Without silica, both were about twice as far off as predicting no change. Against internal photoemission, the conduction edges of insulators other than silica lay 0.5 eV too low on silicon, on average, and 0.5 eV too high on germanium. Barriers for holes were 0.7 eV too high on average, and Al₂O₃'s and HfO₂'s on silicon 0.9 to 2.3 eV too high. Nine of the alloy channels weren't compared, SiGe among them. The channel's gap, which the barrier for electrons subtracts, is unchecked, as are the density, the permittivity and the bonds.", "properties": {}}, "caveats": ["By our own rule, a cell is partly crystallised if its cations' strongest Bragg peak is over half a perfect crystal's. Glassy ones have 0.15 to 0.4 of it, and some lie between.", "The hybrid's gaps of these glasses can miss those of real films by about 2 eV either way. Silica's is 9.9 eV against a measured 8.9 (Afanas'ev and Stesmans, 2000)."], "quench_ps": 13.8, "partly_crystallised": false, "density_g_cm3": 3.588, "optical_permittivity_zz": 3.931, "gap_ev": {"r2scan": 4.375, "hse06": 5.611, "dielectric_dependent_pbe0": 6.422, "dielectric_dependent_pbe0_with_vibrations": 6.193}, "cations": {"Sc": {"anions_around": 5.868, "median_bond_angstrom": 2.108}, "Si": {"anions_around": 4.0, "median_bond_angstrom": 1.636}}, "largest_force_left_ev_angstrom": 0.044, "structure_from_learned_potential": {"lattice_angstrom": [[10.999, 0.0, 0.0], [0.0, 10.999, 0.0], [0.0, 0.0, 10.999]], "sites_fractional": [["Sc", 0.659, 0.4222, 0.8748], ["Sc", 0.6974, 0.945, 0.8423], ["Sc", 0.3753, 0.2811, 0.9772], ["O", 0.949, 0.2763, 0.0943], ["Sc", 0.4841, 0.7963, 0.2133], ["O", 0.153, 0.9984, 0.8641], ["Sc", 0.5861, 0.4895, 0.2292], ["Sc", 0.2766, 0.5392, 0.5631], ["O", 0.0885, 0.8861, 0.344], ["O", 0.5363, 0.0361, 0.8725], ["O", 0.0439, 0.8562, 0.6382], ["Sc", 0.3333, 0.5873, 0.1234], ["Si", 0.7771, 0.3544, 0.3706], ["O", 0.5407, 0.9281, 0.4852], ["O", 0.8486, 0.5864, 0.6564], ["O", 0.9514, 0.6772, 0.3815], ["O", 0.8513, 0.8863, 0.9371], ["O", 0.637, 0.3944, 0.4061], ["Sc", 0.2264, 0.7523, 0.352], ["Sc", 0.9399, 0.6894, 0.9813], ["Sc", 0.5611, 0.411, 0.5815], ["Sc", 0.7185, 0.9452, 0.5617], ["O", 0.9464, 0.0316, 0.1933], ["O", 0.1921, 0.5787, 0.29], ["Sc", 0.7019, 0.6804, 0.7355], ["O", 0.8147, 0.3177, 0.8922], ["O", 0.1737, 0.0337, 0.1752], ["Sc", 0.322, 0.1637, 0.5567], ["Sc", 0.1648, 0.7375, 0.7109], ["O", 0.4282, 0.144, 0.3987], ["O", 0.4513, 0.5432, 0.5143], ["Sc", 0.8293, 0.2339, 0.7141], ["O", 0.312, 0.1817, 0.8395], ["O", 0.1229, 0.3346, 0.895], ["O", 0.2281, 0.3707, 0.4965], ["O", 0.0274, 0.1424, 0.3907], ["Sc", 0.4392, 0.6866, 0.7963], ["O", 0.8853, 0.98, 0.5055], ["Sc", 0.2532, 0.4033, 0.3181], ["Sc", 0.3788, 0.8796, 0.5737], ["O", 0.78, 0.2437, 0.2688], ["O", 0.4081, 0.7748, 0.3831], ["O", 0.5982, 0.7748, 0.8642], ["O", 0.8188, 0.7225, 0.1251], ["Sc", 0.8406, 0.0756, 0.3556], ["Sc", 0.9188, 0.7332, 0.5507], ["O", 0.95, 0.1109, 0.7809], ["O", 0.0097, 0.5402, 0.8364], ["O", 0.0568, 0.3738, 0.3223], ["O", 0.6728, 0.3253, 0.7015], ["Sc", 0.1995, 0.5133, 0.8919], ["Si", 0.0646, 0.9396, 0.2083], ["O", 0.0708, 0.5897, 0.6123], ["O", 0.2477, 0.7236, 0.5382], ["O", 0.7357, 0.7469, 0.5004], ["O", 0.664, 0.414, 0.0776], ["O", 0.2865, 0.5703, 0.7406], ["O", 0.4465, 0.2848, 0.6197], ["O", 0.4127, 0.046, 0.6639], ["Si", 0.5378, 0.0425, 0.3895], ["Sc", 0.9689, 0.3948, 0.9623], ["O", 0.1372, 0.1641, 0.6108], ["O", 0.5289, 0.2994, 0.8904], ["Sc", 0.9855, 0.9303, 0.8108], ["Sc", 0.7863, 0.7284, 0.3125], ["Sc", 0.7657, 0.2554, 0.0836], ["O", 0.8525, 0.2974, 0.4855], ["O", 0.9751, 0.3681, 0.6713], ["O", 0.3077, 0.4432, 0.0139], ["O", 0.8222, 0.4794, 0.3008], ["O", 0.7883, 0.8475, 0.71], ["O", 0.0706, 0.77, 0.8723], ["Sc", 0.5399, 0.181, 0.7448], ["Sc", 0.0788, 0.0007, 0.507], ["Sc", 0.2159, 0.8331, 0.0084], ["Sc", 0.8007, 0.9258, 0.1132], ["O", 0.5082, 0.6333, 0.096], ["O", 0.5715, 0.5441, 0.7575], ["O", 0.7149, 0.0823, 0.0518], ["O", 0.67, 0.0944, 0.4252], ["O", 0.0543, 0.8309, 0.1095], ["O", 0.3679, 0.9366, 0.0113], ["O", 0.6202, 0.8614, 0.0908], ["O", 0.2835, 0.6702, 0.9561], ["O", 0.2368, 0.2543, 0.221], ["Sc", 0.5462, 0.697, 0.4722], ["Sc", 0.0605, 0.2064, 0.2174], ["Sc", 0.0447, 0.2967, 0.4981], ["Sc", 0.1259, 0.1758, 0.801], ["O", 0.4117, 0.4627, 0.2448], ["O", 0.3012, 0.7694, 0.1776], ["O", 0.499, 0.9868, 0.2542], ["O", 0.5184, 0.7533, 0.6438], ["O", 0.7753, 0.6081, 0.9018], ["O", 0.3189, 0.8303, 0.7545], ["Sc", 0.9977, 0.536, 0.2621], ["Sc", 0.5339, 0.0252, 0.0547], ["O", 0.7749, 0.9073, 0.2945], ["O", 0.2593, 0.9892, 0.4869], ["Sc", 0.6616, 0.6955, 0.0204], ["Si", 0.9726, 0.514, 0.6948], ["Sc", 0.3353, 0.1045, 0.2333], ["Sc", 0.3474, 0.0007, 0.8382], ["O", 0.4389, 0.1722, 0.1055], ["O", 0.702, 0.0785, 0.703], ["O", 0.0149, 0.5442, 0.0741], ["O", 0.612, 0.6665, 0.2978]]}, "structure_after_r2scan": {"lattice_angstrom": [[11.021, 0.096, -0.127], [0.096, 10.749, -0.396], [-0.127, -0.396, 11.193]], "sites_fractional": [["Sc", 0.661, 0.411, 0.8633], ["Sc", 0.6842, 0.918, 0.8596], ["Sc", 0.3699, 0.295, 0.9969], ["O", 0.9132, 0.3439, 0.1278], ["Sc", 0.4811, 0.802, 0.2549], ["O", 0.166, 0.9518, 0.8401], ["Sc", 0.5796, 0.5158, 0.2016], ["Sc", 0.2575, 0.5105, 0.5823], ["O", 0.0707, 0.9031, 0.3518], ["O", 0.5329, 0.032, 0.8845], ["O", 0.0309, 0.8422, 0.6282], ["Sc", 0.3189, 0.6055, 0.1272], ["Si", 0.7604, 0.41, 0.3597], ["O", 0.5614, 0.9525, 0.4711], ["O", 0.8745, 0.5596, 0.6593], ["O", 0.001, 0.6777, 0.3605], ["O", 0.858, 0.8869, 0.9469], ["O", 0.6571, 0.4676, 0.4558], ["Sc", 0.2044, 0.7593, 0.3749], ["Sc", 0.9364, 0.7075, 0.9924], ["Sc", 0.5661, 0.3953, 0.5953], ["Sc", 0.7258, 0.908, 0.5729], ["O", 0.9424, 0.0672, 0.2031], ["O", 0.1954, 0.5746, 0.2626], ["Sc", 0.7378, 0.6598, 0.7368], ["O", 0.8052, 0.3078, 0.9072], ["O", 0.1675, 0.0391, 0.1842], ["Sc", 0.3159, 0.1794, 0.5597], ["Sc", 0.186, 0.7726, 0.7152], ["O", 0.406, 0.1334, 0.3959], ["O", 0.4373, 0.5457, 0.5651], ["Sc", 0.8215, 0.1675, 0.6925], ["O", 0.3026, 0.1727, 0.8697], ["O", 0.074, 0.2383, 0.9771], ["O", 0.2435, 0.344, 0.4718], ["O", 0.0292, 0.1342, 0.4165], ["Sc", 0.4638, 0.6642, 0.7354], ["O", 0.8527, 0.0407, 0.5435], ["Sc", 0.2617, 0.4013, 0.3001], ["Sc", 0.4125, 0.8887, 0.565], ["O", 0.6781, 0.3585, 0.244], ["O", 0.4091, 0.7493, 0.4116], ["O", 0.5969, 0.7456, 0.8512], ["O", 0.8137, 0.7248, 0.1282], ["Sc", 0.837, 0.1022, 0.3761], ["Sc", 0.9753, 0.6747, 0.5349], ["O", 0.9521, 0.08, 0.783], ["O", 0.0422, 0.4465, 0.8077], ["O", 0.0738, 0.3679, 0.2982], ["O", 0.6701, 0.2882, 0.6981], ["Sc", 0.1742, 0.5664, 0.8981], ["Si", 0.0506, 0.9624, 0.2259], ["O", 0.0653, 0.4821, 0.5744], ["O", 0.1891, 0.6758, 0.5392], ["O", 0.8035, 0.7462, 0.4993], ["O", 0.6526, 0.4814, 0.0403], ["O", 0.2754, 0.5937, 0.7499], ["O", 0.4317, 0.2933, 0.6422], ["O", 0.409, 0.0529, 0.6668], ["Si", 0.5414, 0.0646, 0.3807], ["Sc", 0.9623, 0.3832, 0.9611], ["O", 0.1542, 0.1488, 0.6352], ["O", 0.5269, 0.3012, 0.8997], ["Sc", 0.9641, 0.8975, 0.8006], ["Sc", 0.8111, 0.7332, 0.3181], ["Sc", 0.7428, 0.2896, 0.0834], ["O", 0.8526, 0.3043, 0.4042], ["O", 0.9307, 0.3085, 0.6377], ["O", 0.2875, 0.4637, 0.9965], ["O", 0.8337, 0.5273, 0.3142], ["O", 0.7966, 0.8342, 0.7286], ["O", 0.0539, 0.7241, 0.8429], ["Sc", 0.5346, 0.1702, 0.7541], ["Sc", 0.0738, 0.0017, 0.5292], ["Sc", 0.2206, 0.8707, 0.0589], ["Sc", 0.8048, 0.9372, 0.1214], ["O", 0.4964, 0.6678, 0.1139], ["O", 0.6014, 0.5257, 0.7343], ["O", 0.7224, 0.1065, 0.0817], ["O", 0.6557, 0.152, 0.3921], ["O", 0.0371, 0.8514, 0.1175], ["O", 0.3606, 0.9809, 0.0397], ["O", 0.6407, 0.8769, 0.0508], ["O", 0.258, 0.7071, 0.987], ["O", 0.2465, 0.2641, 0.1703], ["Sc", 0.5531, 0.6447, 0.4684], ["Sc", 0.0623, 0.222, 0.1567], ["Sc", 0.0395, 0.3072, 0.4654], ["Sc", 0.1238, 0.1422, 0.8178], ["O", 0.414, 0.4752, 0.235], ["O", 0.296, 0.7991, 0.2131], ["O", 0.51, 0.9916, 0.2467], ["O", 0.5733, 0.7571, 0.6151], ["O", 0.7974, 0.6112, 0.8989], ["O", 0.3617, 0.8245, 0.7294], ["Sc", 0.007, 0.5261, 0.2325], ["Sc", 0.5492, 0.0431, 0.0651], ["O", 0.7906, 0.9218, 0.3032], ["O", 0.2444, 0.9238, 0.5076], ["Sc", 0.6582, 0.6862, 0.0165], ["Si", 0.972, 0.4478, 0.6791], ["Sc", 0.3424, 0.1086, 0.2061], ["Sc", 0.3558, 0.9922, 0.8458], ["O", 0.4652, 0.2017, 0.1209], ["O", 0.6832, 0.0423, 0.7168], ["O", 0.0301, 0.5527, 0.0448], ["O", 0.624, 0.6818, 0.3085]]}, "run_times": ["r²SCAN and HSE06 on the channel's crystal in our DFT code (8 atoms): 9 s on 16 vCPUs (AMD EPYC).", "melt and quench of the insulator on the channel with PET-MAD, 10 runs (234 atoms): 559 to 1,504 s each on 16 vCPUs (AMD EPYC, Intel Xeon).", "r²SCAN relaxation of the stack in our DFT code, 10 runs (234 atoms): 95 to 248 s each on 16 vCPUs (AMD EPYC, Intel Xeon).", "melt, quench and vibrations of the glass with PET-MAD, on its energy's gradient, 6 runs (107 atoms): 3,267 to 3,553 s each on 4 vCPUs (AMD EPYC).", "r²SCAN relaxation of the glass in our DFT code, 6 runs (107 atoms): 120 to 359 s each on 16 vCPUs (AMD EPYC, Intel Xeon).", "levels of the glass in our DFT code, once with HSE06 and twice with dielectric-dependent PBE0, 6 runs (107 atoms): 250 to 1,252 s each on 16 vCPUs (AMD EPYC, Intel Xeon)."]}